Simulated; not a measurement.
{"material": "amorphous SiO₂/largely crystalline HfO₂ with an oxide layer of Tm, at 10.9×10¹⁴ cations/cm²", "family": "thinner and thicker dipole layers between amorphous silica and largely crystalline hafnia", "design": {"dopant": "Tm", "codopant": null, "share": 50, "cations": 12}, "added_cations_1e14_per_cm2": {"Tm": 10.88}, "method": "Learned potentials made this structure. NEP89 quenched the two films, and PET-MAD relaxed them, and then, with every mass set to 25 u, melted the middle of the stack at 5000 K, held it at 3200 K for 4.5 ps, cooled it to 1400 K in 9 ps and then to 100 K, and relaxed it. r²SCAN in our DFT code at 500 eV (PAW, Γ point, dipole correction) then relaxed it for up to 12 steps, towards 0.12 eV/Å. Atoms tagged 0 stayed where the potentials put them, and those tagged 2 moved as one body. The undoped stacks' and crystalline oxides' values were calculated beforehand in our DFT code, with the same PAW files. A threshold shift is the vacuum step of a blank, which is the same stack with a layer of HfO₂, less this stack's. The learned potential is poor for open 4f shells, so it melted Lu in place of Tm, and only the DFT relaxation tells the two apart. There Tm is trivalent, with its 4f electrons held in the core, so their levels are left out of the gap. The blank's layer has as many cations as this one. What HSE06 adds to the blank is taken from a blank with eight. No cell was tested for whether bonds still join the silica to the hafnia.", "check_against_measurements": "At this dose the method failed its check. With La, Al and Y, mean shifts from the blank were 0.37 V off, where predicting no shift gives 0.29, though the three came out in the measured order. From the stack with no layer, which wasn't the check's zero, they were 0.20 V off. The measured values were interpolated or scaled from other doses, and the other elements and quantities are unchecked at this one. No measured shift was compared for Tm.", "limits": "There is no silicon channel, gate metal or fixed charge, and the layer was put at the interface by hand. The potentials have no explicit long-range electrostatics. PET-MAD's energies favour large dipoles more than r²SCAN's do, so it probably exaggerates differences between layers. The slab's free faces can set its gap. The melt's height is fixed by an assumed volume for each oxide, which the added thickness mostly repeats.", "note": "This is one small glass. Its step scatters from glass to glass by 0.6 to 1.2 V, depending on the layer, so only the mean of many is a prediction. A state's shares are as our DFT code divides it among the atoms, and another division would give other shares.", "caution": "Some of these results are doubtful; see the notes after them.", "zero_of_the_shifts": "The blank only adds HfO₂ to HfO₂, which should shift nothing, yet its vacuum step lies 0.41 ± 0.05 V from that of the stack with no layer, for an unknown cause. So the zero of these shifts is unsure by about that much, and those from the blank were mostly more negative than the measured ones. This layer's mean shift is negative from the blank and positive from the stack with no layer, so the calculation doesn't show which way it moves a threshold.", "threshold_shift_of_all_cells_V": {"mean": -0.392, "standard_error": 0.08, "cells": 128, "mean_from_the_stack_with_no_layer": 0.018}, "r2SCAN": {"vacuum_step_hafnia_less_silica_eV": -0.337, "slab_gap_eV": 3.94, "highest_filled_state_shares": {"O": 0.95, "Si": 0.03, "Hf": 0.0, "Tm": 0.01}, "lowest_empty_state_shares": {"O": 0.6, "Si": 0.04, "Hf": 0.15, "Tm": 0.21}, "threshold_shift_V": -1.537, "largest_force_left_eV_per_angstrom": 0.083, "dopants": {"Tm": {"effective_coordination_number": 4.95, "oxygen_bond_angstrom": 2.202, "share_of_its_oxygens_on_Si": 0.37, "share_of_its_oxygens_on_Hf": 0.5}}, "Si_O_Si_bridges": 43, "oxygens_on_one_Si": 10, "O_O_bonds": 0}, "structure_from_the_learned_potentials": {"cell_angstrom": [10.5, 10.5, 30.0], "elements": "O O O O Si O O Si O Si O Si O O O O O Si Si O O Si Si Si O Si O O O Si O O O Si Si O O O Si O Si O O Si O Si O O Si O O O O O Si O O O O O O Si O Si Si O O O Si O O Si O O Hf O O O O O Hf O Hf Hf O O O Hf Hf O Hf Hf O O Hf Hf O O O O O O O O O Hf O O Hf Hf O O O O O O O Hf O O O Hf Hf Hf O Hf Hf O O O Hf O O O Hf O O O Hf O Hf O Hf O O O Tm O Tm Tm Tm O O O O O O Tm Tm O Tm Tm Tm O O O O O O Tm Tm O O Tm", "tags": "111010101100111010101010011111110101000001110000000000011001110011110001112212122212112122222111111122121221212212112121112111222212211221112122111111111111111111111111111111", "positions_angstrom": [[0.866, 5.712, 12.332], [8.196, 8.294, 9.77], [7.318, 9.55, 14.544], [5.884, 2.443, 5.39], [0.689, 1.793, 11.307], [0.564, 1.267, 5.305], [7.391, 3.606, 11.548], [8.22, 1.629, 8.19], [8.231, 5.878, 9.257], [3.179, 3.629, 12.099], [4.979, 0.571, 7.156], [3.121, 4.092, 7.573], [1.712, 2.929, 11.824], [0.905, 9.126, 9.93], [2.086, 8.631, 12.453], [8.508, 2.124, 5.151], [9.844, 8.89, 11.929], [9.2, 8.319, 5.768], [1.834, 8.327, 8.886], [8.0, 7.351, 5.162], [5.509, 0.81, 9.784], [5.835, 0.018, 8.409], [6.895, 8.103, 13.943], [1.862, 1.843, 8.668], [3.276, 1.653, 5.522], [4.551, 7.981, 8.803], [8.402, 2.057, 9.699], [3.393, 4.766, 8.989], [7.268, 8.279, 12.298], [3.256, 5.922, 10.076], [8.789, 6.456, 11.634], [2.026, 6.838, 9.582], [7.012, 6.582, 7.438], [8.562, 8.066, 11.351], [3.934, 6.487, 6.06], [3.323, 8.984, 9.077], [9.583, 1.3, 7.387], [5.411, 6.386, 5.366], [4.66, 1.943, 6.34], [0.157, 7.94, 5.118], [6.974, 6.236, 5.837], [1.008, 0.372, 11.984], [3.082, 1.56, 9.68], [8.732, 3.006, 10.94], [1.915, 0.639, 7.576], [9.534, 1.0, 5.784], [1.792, 3.168, 7.705], [2.84, 7.321, 5.201], [8.152, 7.243, 8.399], [7.395, 0.229, 8.002], [2.162, 9.77, 5.315], [4.149, 7.168, 7.502], [7.429, 4.682, 5.519], [3.195, 5.057, 6.285], [1.643, 8.293, 5.698], [4.097, 0.215, 11.955], [4.694, 6.82, 9.987], [9.048, 9.944, 5.516], [7.467, 2.858, 7.432], [4.391, 2.762, 11.454], [3.157, 3.917, 13.661], [4.279, 1.259, 10.768], [4.41, 3.12, 7.429], [1.981, 0.748, 5.93], [9.904, 5.291, 11.97], [0.602, 1.803, 9.695], [5.82, 8.907, 8.604], [9.801, 4.207, 10.721], [7.337, 3.072, 5.824], [9.196, 7.953, 7.37], [1.437, 8.235, 7.295], [0.925, 9.262, 11.586], [9.645, 1.992, 11.914], [0.515, 8.502, 21.136], [2.221, 0.575, 24.454], [0.469, 6.973, 24.878], [5.226, 7.935, 13.907], [2.225, 9.821, 22.87], [5.486, 4.492, 15.236], [5.722, 9.829, 22.866], [9.22, 0.576, 24.452], [5.722, 7.302, 23.067], [9.169, 9.672, 20.781], [5.721, 0.578, 24.45], [3.967, 3.52, 21.195], [7.833, 0.41, 20.083], [5.721, 2.052, 23.06], [4.155, 7.025, 18.694], [7.472, 8.415, 23.35], [7.472, 4.533, 24.823], [5.721, 5.828, 24.455], [0.473, 3.161, 23.352], [3.973, 4.532, 24.826], [0.485, 3.457, 21.226], [9.226, 4.77, 20.571], [5.932, 4.026, 17.089], [5.866, 3.72, 19.269], [7.549, 5.864, 20.705], [9.239, 3.079, 19.209], [4.904, 8.888, 18.662], [0.471, 4.531, 24.823], [9.222, 7.297, 23.057], [2.639, 1.054, 19.696], [7.474, 6.975, 24.877], [7.509, 8.612, 21.267], [7.472, 3.165, 23.349], [2.221, 7.294, 23.064], [10.494, 7.737, 17.098], [3.97, 8.413, 23.354], [7.278, 2.171, 19.529], [7.472, 9.783, 24.825], [0.47, 9.781, 24.82], [3.83, 8.883, 21.168], [2.222, 2.044, 23.062], [7.15, 2.104, 17.471], [9.007, 0.48, 16.093], [3.969, 6.974, 24.882], [5.877, 4.93, 20.878], [9.223, 2.047, 23.062], [9.52, 8.94, 18.987], [2.179, 6.404, 19.066], [2.25, 4.986, 20.719], [3.971, 3.164, 23.352], [0.735, 2.157, 19.648], [5.429, 1.185, 19.849], [2.097, 9.816, 20.66], [2.221, 5.824, 24.455], [5.721, 4.58, 22.868], [3.971, 1.724, 24.878], [3.973, 9.782, 24.827], [4.014, 2.524, 19.338], [7.47, 1.726, 24.875], [9.219, 9.825, 22.867], [0.335, 5.601, 15.838], [1.651, 7.309, 15.956], [9.222, 4.574, 22.866], [0.471, 1.722, 24.881], [0.407, 5.928, 20.845], [0.334, 7.321, 19.251], [7.528, 2.114, 14.425], [9.221, 5.827, 24.449], [2.183, 3.624, 19.248], [0.472, 8.41, 23.349], [2.224, 4.573, 22.871], [2.453, 6.437, 14.437], [3.352, 5.172, 11.486], [10.499, 9.923, 17.264], [7.486, 3.331, 21.229], [4.419, 5.793, 13.99], [6.803, 5.496, 10.783], [6.647, 0.64, 15.719], [7.657, 6.894, 14.764], [0.379, 1.468, 17.826], [9.466, 5.88, 18.743], [0.301, 0.554, 20.744], [4.583, 10.398, 15.507], [6.055, 5.497, 12.712], [5.775, 9.691, 20.566], [9.332, 1.141, 14.063], [1.779, 9.13, 18.768], [9.297, 2.591, 16.801], [7.332, 4.333, 14.018], [1.018, 4.534, 14.168], [10.448, 2.61, 14.94], [7.958, 4.376, 16.371], [3.368, 7.579, 16.897], [1.712, 9.363, 15.789], [9.368, 4.573, 13.335], [5.449, 5.832, 17.864], [8.972, 6.249, 16.561], [3.458, 9.731, 17.169], [4.201, 6.021, 20.535], [4.406, 2.717, 17.406], [3.741, 9.477, 13.601]]}, "structure_after_r2SCAN": {"cell_angstrom": [10.5, 10.5, 30.0], "elements": "O O O O Si O O Si O Si O Si O O O O O Si Si O O Si Si Si O Si O O O Si O O O Si Si O O O Si O Si O O Si O Si O O Si O O O O O Si O O O O O O Si O Si Si O O O Si O O Si O O Hf O O O O O Hf O Hf Hf O O O Hf Hf O Hf Hf O O Hf Hf O O O O O O O O O Hf O O Hf Hf O O O O O O O Hf O O O Hf Hf Hf O Hf Hf O O O Hf O O O Hf O O O Hf O Hf O Hf O O O Tm O Tm Tm Tm O O O O O O Tm Tm O Tm Tm Tm O O O O O O Tm Tm O O Tm", "tags": "111010101100111010101010011111110101000001110000000000011001110011110001112212122212112122222111111122121221212212112121112111222212211221112122111111111111111111111111111111", "positions_angstrom": [[0.856, 5.803, 12.21], [8.1, 8.316, 9.704], [7.178, 9.994, 14.246], [5.884, 2.443, 5.39], [0.665, 1.858, 11.282], [0.564, 1.267, 5.305], [7.375, 3.706, 11.479], [8.22, 1.629, 8.19], [8.32, 5.879, 9.212], [3.161, 3.677, 12.089], [4.979, 0.571, 7.156], [3.121, 4.092, 7.573], [1.708, 2.981, 11.771], [0.833, 9.185, 9.869], [2.005, 8.68, 12.363], [8.508, 2.124, 5.151], [9.758, 9.012, 11.852], [9.2, 8.319, 5.768], [1.793, 8.362, 8.881], [8.0, 7.351, 5.162], [5.51, 0.826, 9.781], [5.835, 0.018, 8.409], [6.794, 8.468, 13.8], [1.862, 1.843, 8.668], [3.276, 1.653, 5.522], [4.501, 8.02, 8.79], [8.382, 2.094, 9.687], [3.387, 4.79, 8.982], [7.184, 8.486, 12.168], [3.213, 5.958, 10.054], [8.744, 6.578, 11.569], [1.983, 6.868, 9.56], [7.012, 6.582, 7.438], [8.484, 8.169, 11.292], [3.934, 6.487, 6.06], [3.278, 9.023, 9.063], [9.583, 1.3, 7.387], [5.411, 6.386, 5.366], [4.66, 1.943, 6.34], [0.157, 7.94, 5.118], [6.974, 6.236, 5.837], [0.962, 0.433, 11.945], [3.102, 1.613, 9.642], [8.72, 3.108, 10.879], [1.915, 0.639, 7.576], [9.534, 1.0, 5.784], [1.792, 3.168, 7.705], [2.84, 7.321, 5.201], [8.152, 7.243, 8.399], [7.395, 0.229, 8.002], [2.162, 9.77, 5.315], [4.149, 7.168, 7.502], [7.429, 4.682, 5.519], [3.195, 5.057, 6.285], [1.643, 8.293, 5.698], [4.012, 0.313, 11.93], [4.637, 6.871, 9.972], [9.048, 9.944, 5.516], [7.467, 2.858, 7.432], [4.386, 2.836, 11.422], [3.118, 4.02, 13.631], [4.276, 1.325, 10.745], [4.41, 3.12, 7.429], [1.981, 0.748, 5.93], [9.878, 5.42, 11.875], [0.592, 1.823, 9.671], [5.785, 8.917, 8.582], [9.788, 4.298, 10.656], [7.337, 3.072, 5.824], [9.196, 7.953, 7.37], [1.437, 8.235, 7.295], [0.846, 9.333, 11.525], [9.623, 2.099, 11.856], [0.411, 8.935, 20.889], [2.114, 1.04, 24.2], [0.362, 7.439, 24.624], [5.143, 8.202, 13.797], [2.118, 10.287, 22.615], [5.413, 4.829, 15.024], [5.615, 10.294, 22.612], [9.114, 1.041, 24.198], [5.615, 7.767, 22.813], [9.073, 10.103, 20.523], [5.614, 1.044, 24.196], [3.846, 3.95, 20.94], [7.746, 0.811, 19.764], [5.614, 2.517, 22.806], [4.089, 7.43, 18.46], [7.366, 8.881, 23.096], [7.365, 4.998, 24.569], [5.614, 6.293, 24.201], [0.366, 3.626, 23.098], [3.866, 4.998, 24.572], [0.389, 3.884, 20.962], [9.126, 5.192, 20.331], [5.846, 4.406, 16.877], [5.751, 4.126, 19.031], [7.44, 6.29, 20.465], [9.147, 3.477, 18.95], [4.825, 9.304, 18.424], [0.365, 4.996, 24.569], [9.115, 7.762, 22.803], [2.55, 1.428, 19.383], [7.368, 7.441, 24.623], [7.419, 9.059, 21.019], [7.366, 3.631, 23.095], [2.115, 7.759, 22.81], [10.417, 8.074, 16.868], [3.864, 8.879, 23.1], [7.172, 2.59, 19.315], [7.365, 10.248, 24.571], [0.363, 10.246, 24.566], [3.719, 9.322, 20.919], [2.115, 2.509, 22.808], [7.019, 2.498, 17.268], [8.794, 0.742, 16.006], [3.863, 7.439, 24.628], [5.772, 5.362, 20.623], [9.116, 2.512, 22.808], [9.417, 9.322, 18.744], [2.084, 6.79, 18.789], [2.149, 5.391, 20.463], [3.864, 3.63, 23.097], [0.625, 2.571, 19.38], [5.334, 1.628, 19.669], [1.985, 10.249, 20.426], [2.114, 6.29, 24.201], [5.614, 5.045, 22.614], [3.864, 2.189, 24.624], [3.866, 10.248, 24.573], [3.907, 2.93, 19.096], [7.364, 2.191, 24.621], [9.112, 10.29, 22.613], [0.24, 5.834, 15.72], [1.584, 7.552, 15.801], [9.116, 5.039, 22.612], [0.365, 2.188, 24.627], [0.319, 6.354, 20.619], [0.253, 7.715, 19.039], [7.38, 2.38, 14.312], [9.114, 6.292, 24.195], [2.082, 4.021, 18.986], [0.366, 8.876, 23.095], [2.117, 5.038, 22.616], [2.384, 6.588, 14.349], [3.354, 5.228, 11.47], [10.398, 10.249, 17.042], [7.392, 3.77, 20.979], [4.328, 6.036, 13.723], [6.742, 5.555, 10.632], [6.47, 0.968, 15.626], [7.614, 7.362, 14.674], [0.285, 1.806, 17.582], [9.354, 6.286, 18.545], [0.21, 0.99, 20.507], [4.453, 10.713, 15.369], [6.064, 5.732, 12.538], [5.682, 10.125, 20.325], [9.086, 1.235, 13.919], [1.653, 9.51, 18.539], [9.17, 2.896, 16.576], [7.274, 4.526, 13.866], [0.942, 4.66, 14.116], [10.321, 2.725, 14.743], [7.862, 4.71, 16.135], [3.297, 7.971, 16.694], [1.673, 9.619, 15.488], [9.33, 4.748, 13.251], [5.378, 6.23, 17.648], [8.871, 6.595, 16.379], [3.306, 10.128, 17.028], [4.094, 6.449, 20.298], [4.311, 3.098, 17.165], [3.538, 9.671, 13.62]]}, "notes_on_the_results": {"known_limit": "Where our DFT code holds a lanthanide's 4f shell in the core, it uses pslibrary's PAW files with an added f projector. That projector was set by agreement with VASP, so a repeat in VASP isn't wholly independent. "}, "run_times": ["melt and quench of 2 cells with the learned potential PET-MAD, 64 runs (174 atoms): 3,238 to 5,021 s each on 4 vCPUs (AMD EPYC).", "r²SCAN relaxation in our DFT code, 128 runs (174 atoms): 156 to 1,093 s each on 16 vCPUs (AMD EPYC, Intel Xeon).", "HSE06 single point in our DFT code, 4 runs (174 atoms): 609 to 1,750 s each on 16 vCPUs (AMD EPYC, Intel Xeon)."]}